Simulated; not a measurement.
{"formula": "Mn5VCl12", "space_group": "C2/m", "property": "Bader charges", "method": {"name": "r²SCAN+U+rVV10 (U = 1.7 eV on Mn and 1 eV on V), with Bader's analysis of the density", "program": "our DFT code", "known_error": "In our tests on over 100 crystals, our DFT code's and VASP's mean charges of an element differed by 0.01 e in the median, and by about 0.3 e at most, in perchlorates, where our DFT code's match a calculation with all the electrons."}, "notes": ["A Bader charge is not an oxidation state: in a salt it's usually smaller, and in an alloy it also counts how the atoms share the space.", "Our own script averages the atoms' charges, and gives any maximum of the density on a bond between two like atoms of a non-metal or metalloid to those atoms.", "The remaining notes are on the crystal's structure and ground state.", "In our tests on five chlorides and bromides, the gap in r²SCAN with a U was up to 1.5 eV too narrow.", "r²SCAN+U+rVV10 can choose the wrong magnetic order, or give one to a crystal that really has none."], "caution": "The crystal's structure or ground state is in some doubt; see the notes after the results.", "structure": {"cell": {"a": 6.357, "b": 11.011, "c": 11.826, "beta": 100.32}, "sites": [["Mn", "2a", 0, 0, 0], ["Mn", "4g", 0, 0.3333, 0], ["Mn", "4h", 0, 0.1667, 0.5], ["V", "2d", 0, 0.5, 0.5], ["Cl", "4i", 0.2113, 0, 0.619], ["Cl", "4i", 0.3733, 0, 0.1202], ["Cl", "8j", 0.2038, 0.3358, 0.619], ["Cl", "8j", 0.1265, 0.1667, 0.8795]], "relaxed_in": "r²SCAN+U+rVV10 (U = 1.7 eV on Mn and 1 eV on V)", "starting_structure": "a guess, made by putting other elements into another crystal's structure, and relaxing or resizing it with learned potentials"}, "values": {"mean_charges_e": {"Mn": 1.45, "V": 1.45, "Cl": -0.72}, "mean_basin_volumes_Å3": {"Mn": 11.2, "V": 11.3, "Cl": 28.3}}, "ground_state": {"method": "r²SCAN+U+rVV10", "program": "our DFT code", "energy_above_hull_meV_per_atom": 0, "magnetic_order": "ferrimagnetic", "kind_of_order_is_decided_in_this_method": false}, "notes_on_the_results": {"notes": ["The remaining notes are on the crystal's structure and ground state.", "The magnetic order is undecided, since the lowest states are too close to rank with confidence."]}, "run_times": {"this_property": ["Our DFT code, r²SCAN+U+rVV10 single point with Bader charges (18 atoms, 96 k-points, spin-polarised): 44 s on 16 vCPUs (Intel Xeon)."]}}